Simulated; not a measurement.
{"formula": "Rb3PbMg2F9", "space_group": "P-3m1", "property": "refractive index and optical absorption", "method": {"name": "r²SCAN with spin–orbit coupling, by independent particles, with the shift that would give HSE06's gap without the coupling, and without excitons, local fields or phonons", "program": "dft", "known_error": "In our tests it missed 15 measured gaps of compounds of Tl, Pb or Bi by 0.4 eV on average, mostly too low, and eight refractive indices were 4% too high."}, "notes": ["Each transition is smeared by 0.1 eV, which limits how well an onset is placed.", "In our tests on five halides of Tl or Pb, HSE06's gap with the coupling was 0.4 to 1.0 eV narrower than the measured one.", "The remaining notes are on the crystal's structure and ground state.", "Without spin–orbit coupling, the gap in r²SCAN of a halide of Tl or Pb is typically about 10% too narrow.", "With spin–orbit coupling a gap in r²SCAN is usually too narrow, so it needn't be nearer the real one than the gap without."], "structure": {"cell": {"a": 6.004, "c": 7.554}, "sites": [["Rb", "1a", 0, 0, 0], ["Rb", "2d", "1/3", "2/3", 0.3214], ["Pb", "1b", 0, 0, 0.5], ["Mg", "2d", "1/3", "2/3", 0.8545], ["F", "3e", 0.5, 0, 0], ["F", "6i", 0.1807, 0.8193, 0.6976]], "relaxed_in": "r²SCAN", "starting_structure": "a calculated one from the Alexandria database"}, "values": {"refractive_index_at_long_wavelengths": 1.54, "electronic_permittivity": 2.37, "refractive_index_at_589_nm": 1.56, "birefringence_at_long_wavelengths": 0.004, "birefringence_at_589_nm": 0.003, "abbe_number": 52, "onset_of_direct_absorption_at_1_per_μm_eV": 6.07, "onset_above_band_gap_eV": 0.24, "onset_of_direct_absorption_at_10_per_μm_eV": 6.07, "direct_absorption_at_589_nm_per_μm": 0, "efficiency_of_an_ideal_solar_cell_0.5_μm_thick_by_direct_absorption_percent": 0.0}, "ground_state": {"method": "r²SCAN", "program": "dft", "energy_above_hull_meV_per_atom": 22, "magnetic_order": "none"}, "notes_on_the_results": {"notes": ["Every transition is moved up by 0.86 eV, which without the coupling would make the least direct gap 6.74 eV, as in HSE06. The coupling narrows r²SCAN's least direct gap by 0.67 eV, to 5.22 eV, which the shift makes 6.07 eV. It narrows r²SCAN's band gap by 0.86 eV, and the same change turns the 6.69 eV in HSE06 into 5.83 eV.", "All polarisations reach 1 per μm together, at 6.07 eV.", "Up to 13 eV, the mean ε₂, smoothed by 0.1 eV, has 5 peaks, of which the lowest in energy and the most prominent are 1.8 at 7.4 eV, 1.7 at 8.1 eV, 1.1 at 9.2 eV and 1.3 at 9.9 eV.", "Without the coupling, by the same functional and shift, absorption would reach 1 per μm at 6.74 eV, which is 0.05 eV above its band gap of 6.69 eV; the spread between polarisations would be 0.22 eV; the index at 589 nm would be 1.55; the Abbe number would be 58.4; a film's efficiency would be 0.0%."]}, "run_times": {"this_property": ["HSE06 single point with band energies (15 atoms, 18 k-points, bands at 2 k-points): 14 s on 16 vCPUs (Intel Xeon).", "r²SCAN+SOC single point with band energies (15 atoms, 36 k-points, with a search for the band edges over many further k-points): 20 s on 16 vCPUs (Intel Xeon).", "r²SCAN+SOC single point with independent-particle optics (15 atoms, 100 k-points, 6,400-point k-mesh for the optics, 230 bands): 16 min on 16 vCPUs (Intel Xeon).", "r²SCAN single point with independent-particle optics (15 atoms, 100 k-points, 6,400-point k-mesh for the optics, 115 bands): 87 s on 16 vCPUs (Intel Xeon).", "r²SCAN single point with independent-particle optics (15 atoms, 100 k-points, 115 bands, k·p interpolation between the k-points): 28 s on 4 vCPUs (AMD EPYC).", "Together these used 4.9 vCPU-hours."]}}